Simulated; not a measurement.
{"formula": "Pr6CoBr10", "space_group": "P-1", "property": "band gap", "method": {"name": "HSE06, without phonons or spin–orbit coupling", "program": "our DFT code", "known_error": "In our tests on 44 magnetic insulators of 3d metals, HSE06 missed the measured gap, mostly an edge of absorption, by 0.7 eV on average, and was usually too wide."}, "notes": ["Whether the gap is direct is judged in the zone of the magnetic cell, which is twice as large as the crystal's primitive cell and folds its bands.", "Real 4f levels can lie within the gap, and absorb light below it.", "HSE06 can hold up moments and open a false gap in a compound that is really a metal, as many with one d electron or a mixed valence are.", "The remaining notes are on the crystal's structure and ground state.", "Pr is calculated as trivalent, with its 4f electrons held in the core, so their moment and levels are left out. Its PAW file is pslibrary's, regenerated with an added f projector that was set by agreement with VASP.", "r²SCAN+rVV10 can choose the wrong magnetic order, or give one to a crystal that really has none."], "caution": "Some of these results are doubtful; see the notes after them.", "values": {"band_gap_eV": 0.79, "gap_type": "indirect, but nearly direct", "least_direct_gap_eV": 0.82, "sizes_of_the_largest_moments_within_atomic_spheres_μB": {"Co": 1.58, "Pr": 0.13}}, "structure": {"cell": {"a": 7.563, "b": 9.418, "c": 9.277, "alpha": 109.71, "beta": 107.2, "gamma": 97.54}, "sites": [["Pr", "2i", 0.0221, 0.9064, 0.704], ["Pr", "2i", 0.1259, 0.7475, 0.044], ["Pr", "2i", 0.3773, 0.1899, 0.1502], ["Co", "1a", 0, 0, 0], ["Br", "2i", 0.092, 0.8232, 0.3716], ["Br", "2i", 0.1868, 0.6346, 0.7243], ["Br", "2i", 0.2695, 0.4601, 0.0822], ["Br", "2i", 0.377, 0.2802, 0.481], ["Br", "2i", 0.4466, 0.084, 0.8196]], "relaxed_in": "r²SCAN+rVV10", "starting_structure": "a calculated one from the Materials Project"}, "ground_state": {"method": "r²SCAN+rVV10", "program": "our DFT code", "energy_above_hull_meV_per_atom": 0, "band_gap_eV": 0.39, "magnetic_order_without_4f_moments": "antiferromagnetic"}, "notes_on_the_results": {"notes": ["The moments change markedly in HSE06: one on Co is 1.58 μB, against 0.67 μB in r²SCAN+rVV10.", "The remaining notes are on the crystal's structure and ground state.", "The spins lie 7.6 Å or more apart and hardly couple, so they would be paramagnetic at all but the lowest temperatures."]}, "run_times": {"this_property": ["Our DFT code, HSE06 single point with band energies, 2 runs (34 atoms, 6 k-points, bands at 6 k-points, spin-polarised): 42 to 77 min each on 32 vCPUs (AMD EPYC).", "Our DFT code, PBEsol+U single point, 6 runs (34 atoms, 4 k-points, spin-polarised): 70 s to 3.4 min each on 4 vCPUs (AMD EPYC), summing to 10 min.", "Our DFT code, PBEsol+U search for the lowest filling of the orbitals (34 atoms, 4 k-points, spin-polarised, light settings): 2.8 min on 4 vCPUs (AMD EPYC).", "Together these used 64 vCPU-hours."]}}